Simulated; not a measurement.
{"formula": "Ca3Fe2W2O12", "space_group": "R3m", "property": "Bader charges", "method": {"name": "r²SCAN+U (U = 2.5 eV on Fe and 3 eV on W), with Bader's analysis of the density", "program": "our DFT code", "known_error": "In our tests on over 100 crystals, our DFT code's and VASP's mean charges of an element differed by 0.01 e in the median, and by about 0.3 e at most, in perchlorates, where our DFT code's match a calculation with all the electrons."}, "notes": ["Sites are numbered by element in the order of the structure's list, and are given only where an element's atoms differ by 0.05 e or more.", "A Bader charge is not an oxidation state: in a salt it's usually smaller, and in an alloy it also counts how the atoms share the space.", "Our own script averages the atoms' charges, and gives any maximum of the density on a bond between two like atoms of a non-metal or metalloid to those atoms.", "The values leave out spin–orbit coupling.", "The remaining notes are on the crystal's structure and ground state.", "In our tests on oxides, the gap in r²SCAN with a U missed measured ones by 0.5 eV on average, and was about as often too wide as too narrow.", "r²SCAN+U can choose the wrong magnetic order, or give one to a crystal that really has none."], "values": {"mean_charges_e": {"Ca": 1.65, "Fe": 1.99, "W": 3.22, "O": -1.28}, "charges_of_unlike_sites_e": {"O1": -1.21, "O2": -1.27, "O3": -1.33, "O4": -1.32}, "mean_basin_volumes_Å3": {"Ca": 12.3, "Fe": 7.2, "W": 8.3, "O": 13.6}}, "structure": {"cell": {"a": 5.48, "c": 27.002}, "sites": [["Ca", "3a", 0, 0, 0], ["Ca", "3a", 0, 0, 0.2501], ["Ca", "3a", 0, 0, 0.5013], ["Fe", "3a", 0, 0, 0.3835], ["Fe", "3a", 0, 0, 0.8781], ["W", "3a", 0, 0, 0.1293], ["W", "3a", 0, 0, 0.6346], ["O", "9b", 0.1665, 0.8335, 0.0943], ["O", "9b", 0.1658, 0.8342, 0.3388], ["O", "9b", 0.1654, 0.8346, 0.5935], ["O", "9b", 0.1773, 0.8227, 0.8444]], "relaxed_in": "r²SCAN+U (U = 2.5 eV on Fe and 3 eV on W)", "starting_structure": "a calculated one from the Materials Project"}, "ground_state": {"method": "r²SCAN+U", "program": "our DFT code", "energy_above_hull_meV_per_atom": 119, "magnetic_order": "antiferromagnetic"}, "notes_on_the_results": {"notes": ["The remaining notes are on the crystal's structure and ground state.", "Another structure of this formula, one from the Materials Project in space group Pm, lies 50 meV per atom below the crystal."]}, "run_times": {"this_property": ["Our DFT code, r²SCAN+U single point with Bader charges (38 atoms, 100 k-points, spin-polarised): 2.3 min on 16 vCPUs (Intel Xeon)."]}}